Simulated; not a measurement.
{"formula": "Ba2Ir2InSn3", "space_group": "Cm", "property": "surface energy and work function", "of": {"face": "(1 0 0)", "terminations": ["Ba, with InSn at 1.43 Å beneath it as cut", "Ba, with 2 Sn at 1.44 Å beneath it as cut"]}, "method": {"name": "r²SCAN on a slab", "program": "dft", "known_error": "In our r²SCAN tests, work functions were 0.2 eV too low on average and up to 0.7 (37 faces of 16 crystals), and five elements' mean surface energies within 21% of measurement; compounds' are untested."}, "notes": ["The surface stress is rough: in our test on one face of a metal, it went from 0.8 to 1.9 N/m with the mesh and the thickness.", "The cut breaks 17.5 Ba–Sn (3.81 to 3.88 Å), 5.8 Ba–Ba (4.07 to 4.11 Å), 5.8 Ba–In (3.82 Å) and 5.8 Ba–Ir (3.39 to 3.42 Å) bonds per nm², for the two new faces together.", "The slab's two sides differ, so its energy and stress are their means, and any pair of numbers is in the order of the terminations.", "The slab is bare and stoichiometric. A learned potential (PET-OMat) chose its cut and starting positions, from which r²SCAN relaxed it, with its middle held. A reconstruction may have been missed, and no other thickness was tried.", "The values leave out spin–orbit coupling."], "values": {"mean_surface_energy_J_per_m2": 0.58, "work_function_eV": [2.06, 2.01], "mean_tensile_surface_stress_averaged_over_directions_N_per_m": 0.3, "outer_atoms_move_out_from_slab_middle_A": [{"Ba": -0.27}, {"Ba": -0.27}]}, "structure": {"cell": {"a": 12.491, "b": 4.422, "c": 7.753, "beta": 90.25}, "sites": [["Ba", "2a", 0, 0, 0], ["Ba", "2a", 0.1048, 0, 0.5031], ["Ir", "2a", 0.271, 0, 0.9985], ["Ir", "2a", 0.8311, 0, 0.5092], ["In", "2a", 0.3868, 0, 0.3053], ["Sn", "2a", 0.3843, 0, 0.6958], ["Sn", "2a", 0.7177, 0, 0.809], ["Sn", "2a", 0.7231, 0, 0.2009]], "relaxed_in": "r²SCAN", "starting_structure": "a calculated one from the Open Quantum Materials Database", "slab": {"atoms": 24, "thickness_A": 18.7, "surface_cell": {"a": 4.42, "b": 7.75, "gamma": 90.0}}}, "ground_state": {"method": "r²SCAN", "program": "dft", "energy_above_hull_meV_per_atom": 4, "magnetic_order": "none"}, "notes_on_the_results": {"notes": ["Another cut of this face gives 0.7 J/m², as the mean of its two sides."]}, "run_times": {"this_property": ["The learned potential PET-OMat, first guess at the structure, which DFT may not use (8 atoms): 10 s on 4 vCPUs (AMD EPYC).", "The learned potential PET-OMat, screening and relaxations of candidate slabs, 3 runs (at most 112 atoms): from 51 s (1 face) to 3.9 min (13 faces) on 16 vCPUs (AMD EPYC), summing to 5.6 min.", "r²SCAN relaxation in a fixed cell, 5 runs (cell with vacuum): from 25 s (16 atoms, 81 k-points, 5 steps) to 4.3 min (48 atoms, 25 k-points, 5 steps) on 16 vCPUs, summing to 9.2 min.", "r²SCAN single point, 9 runs: from 27 s (8 atoms, 1,001 k-points) to 3.4 min (48 atoms, 49 k-points, cell with vacuum) on 16 vCPUs, summing to 13 min.", "Together these used 7.4 vCPU-hours.", "These runs were for 5 cuts of its faces together."]}}